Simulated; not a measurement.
{"material": "amorphous Ta₈₄W₁₆ oxide", "family": "optical oxide films and glasses", "design": {"base": "Ta", "second": "W", "second_percent": 16, "third": null, "third_percent": 0, "fourth": null, "fourth_percent": 0}, "nominal_atomic_percent": {"O": 72.07, "Ta": 23.46, "W": 4.47}, "method": "One cell of this glass, which learned potentials quenched from the melt and DFT then relaxed. One cell's values scatter about the glass's. Springs kept the hot anions from pairing. So fast a quench leaves more disorder than a real glass has, and the composition may really crystallise or unmix. VASP then calculated the cells in r²SCAN+rVV10 at one k-point, without spin. A learned potential proposes how the ions follow a strain or a field, and directions in which it slides are pinned. That can leave one cell's modulus a fifth too high. The moduli are Voigt's averages, an upper bound. Neighbours are counted within 1.32 times the cation's usual distance to its three nearest anions, and their means are over the cations. The mean bond length averages each kind of bond's median. The formation energy is from the elements' crystals and molecules, with no correction. The electrons' responses are plain r²SCAN's. The spectrum is of independent electrons on a finer mesh, with the empty bands raised by HSE06's shift. Tauc's line is fitted where α is 30,000 to 200,000 per cm, and no gap is given where it ends well below the cells' lowest transitions. The index is at 633 nm, from ε∞ in a finite field, with that spectrum's dispersion.", "check_against_measurements": {"summary": "Against measurements on dense films and bulk glasses of oxides and oxynitrides, this method's mean error, and its root-mean-square error in a change, were: density 1% low and 5% (45 cases); Young's modulus 18% low and 21% (29 cases); index 1% high and 3% (34 cases); dielectric constant κ 3% low and 37% (76 cases); Tauc gap 13% low and 23% (31 cases, and 1 with no value). Over amorphous materials of all sorts, they were 1% high and 2% for 50 bond lengths, and 1% high and 13% for 53 coordination numbers. No formation energy or thermal conductivity was compared.", "properties": {"density": {"bar": "met", "least_change_taken_as_resolved": "12%"}, "Young's modulus": {"bar": "missed, with an error in a change of 21% (23% among films), against a bar of 11% and 64% for predicting no change", "least_change_taken_as_resolved": "26%"}, "refractive index": {"bar": "missed, with an error in a change of 4.1% among films, against a bar of 3.5% and 19% for predicting no change", "least_change_taken_as_resolved": "7%"}, "dielectric constant κ": {"bar": "missed, with an error in a change of 37% (45% among films), against a bar of 15% and 90% for predicting no change", "least_change_taken_as_resolved": "57%"}, "Tauc gap": {"bar": "missed, with an error in a change of 23%, against a bar of 9% and 39% for predicting no change", "least_change_taken_as_resolved": "26%"}, "mean bond length": {"bar": "missed, with an error in a change of 2.7% among films, against a bar of 2% and 22% for predicting no change", "least_change_taken_as_resolved": "4%"}, "mean coordination number": {"bar": "missed, with an error in a change of 13% (15% among films), against a bar of 10% and 69% for predicting no change", "least_change_taken_as_resolved": "17%"}}}, "atoms_in_the_cell": {"O": 72, "Ta": 24, "W": 4}, "density_g_per_cm3": 6.834, "youngs_modulus_gpa": 79.754, "mean_coordination": 5.643, "mean_bond_length_angstrom": 1.943, "formation_energy_ev_per_atom": -2.876, "static_dielectric_constant": 16.141, "refractive_index": 2.051, "tauc_gap_ev": 4.182, "bulk_modulus_gpa": 70.612, "shear_modulus_gpa": 30.4, "electronic_dielectric_constant": 4.013, "hse06_gap_between_levels_at_gamma_ev": 3.933, "failures": [], "structure_from_the_learned_potential": {"cubic_cell_side_angstrom": 11.513, "positions_angstrom": {"O": [[5.09, 9.407, 3.611], [7.806, 0.623, 6.234], [3.985, 0.482, 2.41], [4.484, 7.429, 5.62], [2.077, 1.321, 1.36], [9.737, 6.106, 1.284], [5.049, 2.904, 2.788], [0.822, 5.385, 1.435], [7.036, 7.903, 4.391], [6.73, 1.154, 10.38], [9.689, 9.386, 0.985], [9.523, 6.091, 10.258], [10.968, 10.005, 7.918], [3.201, 9.589, 10.73], [2.169, 5.976, 6.477], [11.099, 0.172, 1.554], [11.191, 7.034, 7.871], [1.691, 10.143, 8.691], [4.921, 10.379, 0.899], [3.199, 7.577, 3.193], [2.22, 7.654, 9.056], [1.099, 9.512, 3.841], [7.372, 10.694, 2.042], [3.835, 9.213, 7.632], [10.78, 3.629, 2.54], [9.192, 9.788, 3.696], [10.994, 4.992, 6.329], [1.519, 8.327, 6.647], [7.946, 7.771, 0.008], [8.839, 0.491, 0.447], [4.349, 6.184, 8.244], [6.257, 3.604, 9.608], [5.826, 1.678, 7.797], [8.638, 9.489, 6.313], [11.176, 8.297, 10.381], [2.54, 2.566, 3.947], [5.143, 5.499, 3.832], [1.55, 0.099, 10.78], [9.584, 7.287, 3.499], [10.817, 0.957, 10.204], [7.613, 5.039, 0.338], [2.75, 5.633, 10.474], [3.045, 3.738, 1.34], [2.13, 9.996, 1.512], [6.058, 0.503, 4.117], [4.164, 1.231, 11.195], [10.718, 0.967, 7.555], [7.63, 3.394, 3.101], [9.339, 2.941, 5.49], [8.589, 4.597, 7.992], [5.412, 2.768, 5.408], [4.963, 7.558, 10.686], [0.722, 3.088, 11.269], [8.896, 2.981, 10.257], [3.853, 3.333, 9.488], [4.469, 11.464, 6.317], [1.954, 10.898, 6.175], [8.681, 11.39, 8.791], [9.324, 1.072, 3.196], [0.563, 6.341, 4.092], [0.047, 7.765, 1.724], [10.643, 11.068, 5.493], [2.528, 7.51, 0.724], [10.866, 8.255, 5.529], [4.227, 0.158, 8.91], [6.669, 5.997, 9.713], [8.869, 6.732, 5.997], [9.553, 4.965, 4.094], [5.858, 7.173, 1.955], [5.019, 5.174, 0.05], [1.969, 1.039, 8.122], [7.226, 4.701, 5.475]], "Ta": [[9.385, 2.892, 3.611], [8.249, 4.796, 9.91], [10.765, 5.683, 2.806], [1.818, 4.536, 0.22], [0.434, 0.24, 8.721], [5.652, 10.857, 2.665], [1.648, 8.44, 2.357], [5.957, 1.064, 5.991], [4.848, 4.956, 9.73], [9.054, 4.807, 6.188], [0.437, 1.196, 0.304], [9.839, 7.643, 0.205], [9.29, 10.874, 2.139], [3.394, 7.314, 7.091], [0.415, 6.569, 6.013], [3.302, 11.263, 0.485], [0.494, 9.827, 5.548], [5.024, 7.448, 3.69], [0.418, 8.47, 8.692], [6.146, 3.978, 4.153], [8.604, 1.108, 10.284], [5.155, 1.867, 9.58], [9.261, 11.166, 6.943], [6.505, 6.509, 0.276]], "W": [[3.22, 7.82, 10.653], [8.758, 8.194, 4.796], [3.387, 2.305, 2.508], [3.197, 10.929, 7.631]]}}, "structure_relaxed_by_dft": {"cubic_cell_side_angstrom": 11.482, "positions_angstrom": {"O": [[5.046, 9.387, 3.628], [7.77, 0.644, 6.221], [3.947, 0.451, 2.414], [4.478, 7.395, 5.599], [2.038, 1.318, 1.394], [9.661, 6.069, 1.275], [5.072, 2.859, 2.729], [0.798, 5.379, 1.328], [7.007, 7.877, 4.385], [6.701, 1.134, 10.404], [9.652, 9.348, 0.989], [9.538, 6.058, 10.23], [10.914, 10.006, 7.89], [3.195, 9.572, 10.697], [2.156, 5.969, 6.452], [11.098, 0.099, 1.586], [11.136, 7.026, 7.828], [1.67, 10.117, 8.677], [4.917, 10.333, 0.895], [3.2, 7.536, 3.163], [2.2, 7.628, 9.004], [1.103, 9.506, 3.81], [7.367, 10.686, 2.062], [3.824, 9.19, 7.615], [10.788, 3.619, 2.503], [9.199, 9.733, 3.699], [10.985, 4.955, 6.31], [1.499, 8.328, 6.619], [7.942, 7.763, 11.439], [8.854, 0.51, 0.471], [4.348, 6.194, 8.234], [6.241, 3.589, 9.614], [5.775, 1.682, 7.8], [8.602, 9.463, 6.294], [11.182, 8.283, 10.368], [2.594, 2.575, 3.975], [5.127, 5.472, 3.772], [1.547, 0.098, 10.77], [9.54, 7.231, 3.483], [10.776, 0.911, 10.183], [7.596, 5.022, 0.34], [2.802, 5.637, 10.419], [3.001, 3.741, 1.359], [2.126, 9.936, 1.503], [6.009, 0.513, 4.121], [4.137, 1.252, 11.216], [10.667, 1.0, 7.535], [7.633, 3.387, 3.065], [9.318, 2.905, 5.489], [8.569, 4.582, 7.973], [5.377, 2.793, 5.394], [4.966, 7.55, 10.663], [0.748, 3.046, 11.182], [8.877, 2.958, 10.219], [3.82, 3.333, 9.534], [4.421, 11.468, 6.314], [1.923, 10.892, 6.177], [8.641, 11.349, 8.772], [9.313, 1.077, 3.187], [0.595, 6.344, 4.048], [0.008, 7.699, 1.74], [10.597, 11.064, 5.471], [2.46, 7.503, 0.678], [10.826, 8.238, 5.49], [4.207, 0.145, 8.932], [6.664, 5.988, 9.686], [8.856, 6.709, 5.997], [9.571, 4.939, 4.093], [5.874, 7.2, 1.946], [5.022, 5.171, 0.086], [1.98, 1.051, 8.11], [7.217, 4.696, 5.438]], "Ta": [[9.385, 2.898, 3.6], [8.235, 4.78, 9.897], [10.757, 5.676, 2.755], [1.827, 4.502, 0.155], [0.421, 0.254, 8.685], [5.629, 10.822, 2.665], [1.645, 8.375, 2.36], [5.924, 1.094, 5.982], [4.83, 4.963, 9.731], [9.036, 4.773, 6.166], [0.417, 1.177, 0.322], [9.832, 7.617, 0.202], [9.287, 10.841, 2.155], [3.384, 7.304, 7.073], [0.402, 6.548, 5.981], [3.283, 11.222, 0.506], [0.489, 9.824, 5.515], [5.044, 7.428, 3.684], [0.409, 8.459, 8.652], [6.139, 3.961, 4.111], [8.579, 1.093, 10.267], [5.141, 1.869, 9.598], [9.224, 11.142, 6.922], [6.502, 6.52, 0.269]], "W": [[3.21, 7.801, 10.596], [8.748, 8.157, 4.792], [3.387, 2.295, 2.5], [3.19, 10.911, 7.625]]}}, "run_times": ["melt and quench on the learned potential PET-MAD-S 1.6, 2 runs (100 atoms): 4,443 to 10,990 s each on 4 vCPUs (AMD EPYC, Intel Xeon).", "r²SCAN+rVV10 relaxation in VASP, 6 runs (100 to 104 atoms): 941 to 2,565 s each on 16 vCPUs (AMD EPYC, Intel Xeon).", "r²SCAN response to a field in VASP, 4 runs (100 to 104 atoms): 1,861 to 4,256 s each on 16 vCPUs (AMD EPYC, Intel Xeon).", "r²SCAN response to a field in VASP (again, by damped steps, as the Born charges had missed their sum rule) (100 atoms): 2,535 s on 16 vCPUs (AMD EPYC).", "r²SCAN+rVV10 force constants in VASP, 4 runs (100 to 104 atoms): 682 to 978 s each on 16 vCPUs (AMD EPYC).", "r²SCAN+rVV10 elastic constants in VASP, 6 runs (100 to 104 atoms): 935 to 2,209 s each on 16 vCPUs (AMD EPYC, Intel Xeon).", "HSE06 levels in VASP, 4 runs (100 to 104 atoms): 262 to 419 s each on 16 vCPUs (AMD EPYC, Intel Xeon).", "r²SCAN optical spectrum in VASP, 4 runs (100 to 104 atoms): 561 to 1,188 s each on 16 vCPUs (AMD EPYC, Intel Xeon).", "melt and quench on the learned potential PET-MAD-S 1.6 (with VASP's single points, to correct its pressure), 4 runs (100 to 104 atoms): 3,994 to 8,445 s each on 4 vCPUs (AMD EPYC, Intel Xeon)."]}